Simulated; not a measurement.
{"formula": "SrSiN2", "space_group": "P2_1/c", "property": "point defect", "of": {"defect": "N on Si's site"}, "method": {"name": "r²SCAN supercell at one k-point, searched from several starting structures in PBEsol, corrected for its size, and set against HSE06's band edges", "program": "VASP 6.6.1, with our DFT code for the band edges and the permittivity, and pydefect 0.10.1 for the correction", "known_error": "This sort of defect wasn't checked systematically, but donors' levels deeper than 0.1 eV were 0.4 eV from measured ones on average, and anion vacancies' 0.6 eV, and localised holes were up to 0.8 eV too deep; formation energies were 0.5 eV off for Schottky and Frenkel pairs, nearly all in halides, and a like calculation of neutral oxygen vacancies was 0.8 eV off."}, "notes": ["Charges from +1 to −1 were calculated, in a supercell of 64 atoms whose images lie 9.6 Å apart. There, at one mean-value k-point, away from Γ, VASP relaxed nine defect structures with PBEsol, and then, with r²SCAN, the best at each charge that the defect held. A relaxation stops, often at its first step in the second functional, once it is predicted to gain under 4 meV more in the first or 8 meV in the second, and that gain is counted. One that runs out of steps may have up to 50 meV left. The size correction (after Kumagai and Oba) uses a static permittivity of 13.7 to 16.0 by axis.", "N₂ is taken as no richer than at 1000 K and 1 bar, and all else is at 0 K.", "The remaining notes are on the crystal's structure and ground state.", "The gap in r²SCAN is typically 20 to 30% too narrow, by our tests."], "caution": "Some of these results are doubtful; see the notes after them.", "structure": {"cell": {"a": 5.995, "b": 7.273, "c": 5.509, "beta": 113.49}, "sites": [["Sr", "4e", 0.1617, 0.0707, 0.3241], ["Si", "4e", 0.3926, 0.6413, 0.4343], ["N", "4e", 0.2819, 0.7274, 0.1188], ["N", "4e", 0.2932, 0.0899, 0.9162]], "relaxed_in": "r²SCAN", "starting_structure": "a measured one from the Crystallography Open Database"}, "values": {"host_band_gap_eV": 4.08, "stable_charges": null, "transition_levels": [{"charges": "+1/0", "above_valence_band_eV": null, "below_conduction_band_eV": null}, {"charges": "0/-1", "above_valence_band_eV": null, "below_conduction_band_eV": null}], "formation_energy_with_fermi_level_at_valence_band_top_eV": {"+1": 5.67, "0": null, "-1": null}, "formation_energy_with_fermi_level_in_mid_gap_eV": null, "growth_for_these_energies": {"favours_the_defect": "most", "chemical_potentials_from_elements_at_0_K_eV": {"N": -1.03, "Si": -2.72}, "in_equilibrium_with": ["N₂ gas at 1000 K and 1 bar", "solid Sr₅Si₂N₆ from the Materials Project"]}, "opposite_growth": {"chemical_potentials_from_elements_at_0_K_eV": {"N": -2.23, "Si": -0.27}, "in_equilibrium_with": ["solid Sr₂Si₅N₈ from the Materials Project", "solid SrSi from the Materials Project"], "adds_to_formation_energy_eV": 3.65}, "unpaired_electrons": {"+1": 0, "0": 1, "-1": 0}}, "ground_state": {"method": "r²SCAN", "program": "our DFT code", "energy_above_hull_meV_per_atom": 0, "magnetic_order": "none"}, "notes_on_the_results": {"notes": ["Aligned by the mean electrostatic potential, HSE06's valence-band top lies 0.58 eV below r²SCAN's, and its conduction-band bottom 0.09 eV above r²SCAN's, whose gap is 3.41 eV with the supercell's settings. Unless it is said below, a deep level stays put while those edges move, so its depth changes by that edge's shift.", "The level (+1/0) isn't settled, since if the localised hole comes out too deep, it comes out too near the valence band. The crossing (+1/−1) doesn't depend on that, and lies 1.26 eV above the valence-band top.", "At a charge of +1, it has 4 N at 1.47 to 1.55 Å, where Si had 4 N at 1.71 to 1.77 Å. At a charge of −1, it has 3 N at 1.47 to 1.54 Å, where Si had 4 N at 1.71 to 1.77 Å (of which 1 N is now 3.03 Å away), and lies 0.8 Å off the site. At a charge of 0 the defect has the localised hole. 32% of its orbital is on one N, with 40% in all on three more N nearby. The first N's 3 bonds to N, of 1.47 to 1.54 Å, shorten by between 0.05 and 0.11 Å.", "The following capture's numbers are only for information, and aren't settled, since the energy of one of its two charges isn't. At a charge of 0 the defect can capture an electron from the conduction-band bottom, which frees 2.17 eV. The atoms then move, by 1.8 amu^½ Å in mass-weighted distance, and give 1.00 eV to phonons, so the emission peaks at 1.16 eV. Of that relaxation, 0.30 eV is the correction for the cell's size, mostly for the ions' polarisation beyond it. The motion and its forces are only those within the cell. By the forces that set off that motion, the phonons' mean energy is 86 meV, and so the Huang–Rhys factor is 12. That makes the band 0.69 eV wide at half its height in the cold, and 0.72 eV at 300 K. The two states' parabolas cross 0.34 eV up, which is the classical barrier to capture without light. Any error in HSE06's gap passes into these energies.", "A separate search, for the crystal's doping limits, found this defect lower, with a formation energy at the valence-band top of 4.87 eV at a charge of +2, 7.67 eV at −1, 10.27 eV at −2, 13.76 eV at −3, 16.37 eV at −4, 19.66 eV at −5 and 32.20 eV at −7. So which charges are stable isn't settled, nor is any level or energy that this undercuts.", "These numbers aren't settled, and are only for information. The charges that came out stable are +1, 0 and −1. With the Fermi level at the valence-band top, the formation energy came out at 6.28 eV at a charge of 0 and 8.19 eV at −1. Counted from the valence-band top, the runs put the level (+1/0) at 0.61 eV and the level (0/−1) at 1.91 eV. In mid-gap the formation energy came out at 6.15 eV.", "Only the nearest neighbours are listed, so longer bonds may be left out. HSE06 often makes so wide a gap too narrow, by a few tenths of an eV or, in the widest, by over 2 eV, so levels may lie further from one edge or both than is given, and one just inside the true gap may be missed. The edges' error also passes into the formation energies of charged states, and of those with a shallow or localised carrier."]}, "run_times": {"this_property": ["Our DFT code, r²SCAN single point (16 atoms, 48 k-points): 7 s on 4 vCPUs (AMD EPYC).", "Our DFT code, HSE06 single point with band energies (16 atoms, 24 k-points, bands at 3 k-points): 47 s on 16 vCPUs (AMD EPYC).", "Our DFT code, r²SCAN single point with band energies (16 atoms, 90 k-points, bands at 4 k-points): 13 s on 4 vCPUs (AMD EPYC).", "Our DFT code, r²SCAN DFPT Γ-point phonons, permittivity and Born charges with their ground state (16 atoms, 48 k-points, further k-points of its own for the field's response): 28 s on 16 vCPUs (AMD EPYC).", "pydefect, finite-size charge corrections, 14 runs: 2 to 3 s each on 4 vCPUs (AMD EPYC), summing to 33 s.", "Its runs, timed or not, include those on the perfect crystal, and any on an element, but not those behind its hull of competing phases."]}}